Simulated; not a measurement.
{"formula": "MnFe6B2", "space_group": "Immm", "property": "Bader charges", "method": {"name": "r²SCAN, with Bader's analysis of the density", "program": "our DFT code", "known_error": "In our tests on over 100 crystals, our DFT code's and VASP's mean charges of an element differed by 0.01 e in the median, and by about 0.3 e at most, in perchlorates, where our DFT code's match a calculation with all the electrons."}, "notes": ["Sites are numbered by element in the order of the structure's list, and are given only where an element's atoms differ by 0.05 e or more.", "A Bader charge is not an oxidation state: in a salt it's usually smaller, and in an alloy it also counts how the atoms share the space.", "Our own script averages the atoms' charges, and gives any maximum of the density on a bond between two like atoms of a non-metal or metalloid to those atoms.", "Electrons between the atoms, as in an electride, count as an atom's unless the density has a maximum there.", "The remaining notes are on the crystal's structure and ground state.", "r²SCAN puts the magnetic metals Cr, Fe and Co too low in energy beside many of their compounds, so one that has been made can seem unstable, most of all where that element is among its competing phases.", "r²SCAN can give a metal moments that are too large, or that the real one lacks, and can choose the wrong order."], "values": {"mean_charges_e": {"Mn": 0.22, "Fe": 0.22, "B": -0.78}, "charges_of_unlike_sites_e": {"Fe1": 0.16, "Fe2": 0.28, "Fe3": 0.24, "B1": -0.81, "B2": -0.75}, "mean_basin_volumes_Å3": {"Mn": 11.0, "Fe": 10.9, "B": 8.6}}, "structure": {"cell": {"a": 6.776, "b": 6.996, "c": 7.882}, "sites": [["Mn", "2a", 0, 0, 0], ["Mn", "2c", 0.5, 0.5, 0], ["Fe", "8l", 0, 0.217, 0.246], ["Fe", "8m", 0.2999, 0, 0.3193], ["Fe", "8n", 0.2904, 0.1966, 0], ["B", "4g", 0, 0.3438, 0], ["B", "4j", 0.5, 0, 0.1122]], "relaxed_in": "r²SCAN", "starting_structure": "a calculated one from the Alexandria database"}, "ground_state": {"method": "r²SCAN", "program": "our DFT code", "energy_above_hull_meV_per_atom": 148, "magnetic_order": "ferromagnetic"}, "run_times": {"this_property": ["Our DFT code, r²SCAN single point with Bader charges (18 atoms, 500 k-points, spin-polarised): 64 s on 16 vCPUs (Intel Xeon)."]}}